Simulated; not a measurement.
{"series": "CH2C(C)C(C)CH2O* → CH2C(C)C(C)CH2* + O* on Ru(0001)", "what_changes": "the layer that covers the face", "about": "These values are gathered from the members' own records, and the series may have further members that aren't given here. A pair of members is compared in the methods that have both. The methods disagree on it if two put it in opposite orders, each by more than any stated margin, and it's otherwise too close to tell if one is within that margin. Signs are counted likewise. A percentage is null where the mean size is within the margin. Agreement between methods doesn't show that they're right.", "quantities": [{"quantity": "the top above the reactants, in eV", "methods_and_checks": ["Plane-wave PAW DFT. rev-vdW-DF2 made the structures and vibrations, from starts that learned potentials proposed, and r²SCAN+rVV10, optB88-vdW and RPBE are single points on those structures. optB88-vdW is close kin to rev-vdW-DF2, so their agreement shows little. RPBE has no dispersion, so it binds large fragments too weakly, to the slab and to each other. A star marks what is adsorbed. Energies are electronic, with no zero-point energy unless they say so. PET-MAD ran with D3 dispersion. A covered cell keeps its whole layer, and no barrier to getting through that is counted. Against 15 barriers of small molecules on Ru, Rh, Ir and NiAl, derived from measurements (three are those of functionals that match molecular beams, one of them RPBE), the mean absolute error was 0.41 eV (46% of the mean size) in rev-vdW-DF2, 0.50 (55%) in r²SCAN+rVV10, 0.35 (39%) in optB88-vdW and 0.16 (18%) in RPBE. On average rev-vdW-DF2 put the 7 from the gas 0.56 eV (77%) too low, the 5 splittings on the surface 0.29 eV (31%) too low and the 3 recombinations 0.28 eV (22%) too high. In rev-vdW-DF2, 29 differences between them of over 0.2 eV (0.87 on average) were 58% off, and 86% had the right sign. So rev-vdW-DF2 missed our pass mark (0.2 eV and 25%, with differences under 50% off and 85% right in sign). RPBE met it. Trends between faces are barely tested. No measured case had a halogen, a precursor or a large ligand, or was on Mo or a silicide. That check is of clean faces. Among spectators only two values were checked, water's binding among O on Ru and CO's barrier to burning among O on Rh (with 0.44 of a layer, against the measured 0.5), and the mean absolute error was 0.18 eV (20% of the mean size) in rev-vdW-DF2, 0.33 (37%) in r²SCAN+rVV10, 0.18 (21%) in optB88-vdW and 0.27 (30%) in RPBE. These are too few for a pass."], "members": [{"member": "none", "rev-vdW-DF2": 0.48, "r²SCAN+rVV10": 0.57, "optB88-vdW": 0.44, "RPBE": 0.48}, {"member": "O*, 12 in the cell, or 11.8 a nm²", "rev-vdW-DF2": 0.71, "r²SCAN+rVV10": 0.84, "optB88-vdW": 0.66, "RPBE": 0.67}], "agreement": {"margin": 0.05, "all methods but RPBE": {"on_each_member's_sign": {"agree": 2, "disagree": 0}, "on_each_pair's_order": {"agree": 1, "disagree": 0}}, "all methods": {"on_each_member's_sign": {"agree": 2, "disagree": 0}, "on_each_pair's_order": {"agree": 1, "disagree": 0}}, "r²SCAN+rVV10 against rev-vdW-DF2": {"on_each_member's_sign": {"agree": 2, "disagree": 0}, "on_each_pair's_order": {"agree": 1, "disagree": 0}, "mean_difference": 0.11, "mean_absolute_difference_as_percent_of_the_mean_size": 18.5, "mean_absolute_difference_in_changes_between_members_as_percent_of_their_mean_size": 17.4}, "optB88-vdW against rev-vdW-DF2": {"on_each_member's_sign": {"agree": 2, "disagree": 0}, "on_each_pair's_order": {"agree": 1, "disagree": 0}, "mean_difference": -0.045, "mean_absolute_difference_as_percent_of_the_mean_size": 7.6, "mean_absolute_difference_in_changes_between_members_as_percent_of_their_mean_size": 4.3}, "RPBE against rev-vdW-DF2": {"on_each_member's_sign": {"agree": 2, "disagree": 0}, "on_each_pair's_order": {"agree": 1, "disagree": 0}, "mean_difference": -0.02, "mean_absolute_difference_as_percent_of_the_mean_size": 3.4, "mean_absolute_difference_in_changes_between_members_as_percent_of_their_mean_size": 17.4}}}]}